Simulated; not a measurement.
{"formula": "Al3BC3", "space_group": "P6_3cm", "property": "point defect", "of": {"defect": "Al on B's site", "site": ["B", "4b", "1/3", "2/3", 0.2608]}, "method": {"name": "r²SCAN supercell at one k-point, searched from several starting structures in PBEsol, corrected for its size, and set against HSE06's band edges", "program": "VASP 6.6.1, with our DFT code for the band edges and the permittivity, and pydefect 0.10.1 for the correction"}, "notes": ["The remaining notes are on the crystal's structure and ground state.", "The gap in r²SCAN is typically 20 to 30% too narrow, by our tests."], "caution": "Some of these results are doubtful; see the notes after them.", "structure": {"cell": {"a": 5.901, "c": 15.854}, "sites": [["Al", "2a", 0, 0, 0], ["Al", "4b", "1/3", "2/3", 0.0288], ["Al", "6c", 0.3201, 0, 0.1442], ["Al", "6c", 0.3474, 0, 0.8894], ["B", "2a", 0, 0, 0.2767], ["B", "4b", "1/3", "2/3", 0.2608], ["C", "2a", 0, 0, 0.186], ["C", "2a", 0, 0, 0.3665], ["C", "4b", "1/3", "2/3", 0.1702], ["C", "4b", "1/3", "2/3", 0.3512], ["C", "6c", 0.3331, 0, 0.0169]], "relaxed_in": "r²SCAN", "starting_structure": "a calculated one from the Alexandria database"}, "values": {"host_band_gap_eV": 2.58, "stable_charges": [0, -2], "further_charges_may_be_stable": true, "transition_levels": [{"charges": "0/-2", "above_valence_band_eV": 2.11, "below_conduction_band_eV": 0.46}], "formation_energy_with_fermi_level_at_valence_band_top_eV": {"0": 1.91, "-1": 4.07, "-2": 6.14, "-3": 9.09, "-4": 12.05}, "formation_energy_with_fermi_level_in_mid_gap_eV": 1.91, "growth_for_these_energies": {"favours_the_defect": "most", "chemical_potentials_from_elements_at_0_K_eV": {"Al": -0.39, "B": -0.38}, "in_equilibrium_with": ["solid Al₄C₃ from the Materials Project"]}, "opposite_growth": {"chemical_potentials_from_elements_at_0_K_eV": {"Al": -0.46, "B": -0.16}, "in_equilibrium_with": ["elemental C", "solid B₄C from the Materials Project"], "adds_to_formation_energy_eV": 0.29}, "capture_of_a_carrier": {"charge_before": -2, "captures": "hole", "zero_phonon_line_eV": 2.06, "relaxation_energy_eV": 0.75, "mean_phonon_energy_meV": 80, "huang_rhys_factor": null, "classical_barrier_to_nonradiative_capture_eV": 0.58, "emission_peak_if_radiative_eV": 1.32, "emission_width_at_300_K_eV": 0.6}}, "ground_state": {"method": "r²SCAN", "program": "our DFT code", "energy_above_hull_meV_per_atom": 0, "magnetic_order": "none"}, "notes_on_the_results": {"notes": ["Charges from +2 to −4 were calculated, in a supercell of 126 atoms whose images lie 10.2 Å apart. There, at one mean-value k-point, away from Γ, VASP relaxed 19 defect structures with PBEsol, and then, with r²SCAN, the best at each charge that the defect held. A relaxation stops, often at its first step in the second functional, once it is predicted to gain under 4 meV more in the first or 8 meV in the second, and that gain is counted. One that runs out of steps may have up to 50 meV left. The size correction (after Kumagai and Oba) uses a static permittivity of 8.8 to 16.7 by axis. Of two sites it is on the one that is lowest at a charge of 0, by 0.21 eV in PBEsol. Its other charges were started only there, and on another site its levels may differ.", "Aligned by the mean electrostatic potential, HSE06's valence-band top lies 0.43 eV below r²SCAN's, and its conduction-band bottom 0.04 eV above r²SCAN's, whose gap is 2.10 eV with the supercell's settings. Unless it is said below, a deep level stays put while those edges move, so its depth changes by that edge's shift.", "The level (0/−2) takes more than one electron at once, but there the charge −1 lies 0.05 eV higher, so near that a negative U isn't shown.", "At a charge of 0, it has 2 C at 1.77 Å, where B had 2 C at 1.43 Å. At a charge of −2, it has 2 C at 1.85 Å and 1 B at 2.24 Å, where B had 2 C at 1.43 Å, and lies 0.6 Å off the site.", "At a charge of −4 it or the atoms near it can rearrange, but the best such structure that was found misses being stable by 0.77 eV where it comes nearest: it has 2 C at 1.87 Å and 1 B at 2.20 Å, where B had 2 C at 1.43 Å, and lies 0.7 Å off the site.", "At a charge of −2 the defect can capture a hole from the valence-band top, which frees 2.06 eV. The atoms then move, by 5.8 amu^½ Å in mass-weighted distance, and give 0.75 eV to phonons, so the emission peaks at 1.32 eV. Of that relaxation, 0.10 eV is the correction for the cell's size, mostly for the ions' polarisation beyond it. The motion and its forces are only those within the cell. By the forces that set off that motion, the phonons' mean energy is 80 meV, and so the Huang–Rhys factor is 9.4. That makes the band 0.57 eV wide at half its height in the cold, and 0.60 eV at 300 K. The two states' parabolas cross 0.58 eV up, which is the classical barrier to capture without light. Any error in HSE06's gap passes into these energies. This capture is at the level (−1/−2), 2.06 eV above the valence-band top and 0.51 eV below the conduction-band bottom. That isn't among the levels above, since the state at a charge of −1 misses being stable by 0.05 eV where it comes nearest. In that state, with one unpaired electron and 64% of the atoms' spin on one Al, one B and three C, it has 2 C at 1.82 Å, where B had 2 C at 1.43 Å, and lies 0.5 Å off the site. Stiff modes rule the phonons' mean energy, and far softer ones the atoms' motion, so that Huang–Rhys factor can't be trusted. In our tests in GaN, this method's emission peaks were 0.15 to 0.9 eV too low.", "The supercell's shape and volume were held, and the strain around this Al reaches its images, so the formation energies may be too high or too low.", "The size correction reaches 1.9 eV, so the energy at a charge of −4 is less sure. An electron that might trap itself beside it wasn't sought. This Al has its usual valence at a charge of 0, so at −2 the last electrons may be trapped on the host's atoms beside it. Only the nearest neighbours are listed, so longer bonds may be left out. HSE06 often makes so wide a gap too narrow, by a few tenths of an eV or, in the widest, by over 2 eV, so levels may lie further from one edge or both than is given, and one just inside the true gap may be missed. The edges' error also passes into the formation energies of charged states, and of those with a shallow or localised carrier."], "on_the_method": {"known_error": "This sort of defect wasn't checked systematically, but donors' levels deeper than 0.1 eV were 0.4 eV from measured ones on average, and anion vacancies' 0.6 eV; formation energies were 0.5 eV off for Schottky and Frenkel pairs, nearly all in halides, and a like calculation of neutral oxygen vacancies was 0.8 eV off."}}, "run_times": {"this_property": ["Our DFT code, r²SCAN single point (42 atoms, 32 k-points): 20 s on 4 vCPUs (Intel Xeon).", "Our DFT code, HSE06 single point with band energies (42 atoms, 32 k-points, bands at 1 k-point): 2.8 min on 16 vCPUs (Intel Xeon).", "Our DFT code, r²SCAN single point with band energies (42 atoms, 50 k-points, bands at 4 k-points): 18 s on 16 vCPUs (Intel Xeon).", "Our DFT code, r²SCAN DFPT Γ-point phonons, permittivity and Born charges with their ground state (42 atoms, 50 k-points, further k-points of its own for the field's response): 4.0 min on 16 vCPUs (Intel Xeon).", "pydefect, finite-size charge corrections, 24 runs: 2 to 6 s each on 4 vCPUs (AMD EPYC), summing to 84 s.", "Its runs, timed or not, include those on the perfect crystal, and any on an element, but not those behind its hull of competing phases."]}}